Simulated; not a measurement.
{"material": "amorphous In₃₉Ga₃₅Zn₂₆ oxide", "nominal_atomic_percent": {"Ga": 14.77, "In": 16.46, "O": 57.81, "Zn": 10.97}, "how_its_cells_were_made": "The learned potential PET-MAD-S 1.6 cooled 6 melts of about 100 atoms (starting temperature 3200 to 3500 K) at 71 to 77 K/ps, with its pressure corrected to DFT's, to 45% of their starting temperature, and then to 300 K in a few ps. VASP, in r²SCAN+rVV10 without spin, then relaxed each glass's atoms and volume at 0 K. Springs kept the hot anions from pairing. So fast a quench leaves more disorder than a real glass has, and the composition may really crystallise or unmix.", "cells": 5, "density": {"method": "The volume that VASP's r²SCAN+rVV10 gave after the learned potential's quench.", "known_error": "It was 4% from the measured density (root mean square) in 45 oxide glasses and dense films.", "g_per_cm3": 6.09}, "thermal_conductivity": {"method": "Calculated by the harmonic theory of Allen and Feldman, in r²SCAN+rVV10 without spin, by our plane-wave PAW DFT code. That relaxed each cell's atoms again at its volume, to 0.003 eV/Å, and found its force constants by perturbation theory, at 500 eV and Γ. They were interpolated to 4×4×4 wavevectors, with the long-ranged forces of the Born charges. A mode's diffusivity sums its couplings to the others by the heat flux, and we gave that sum's delta function a Gaussian's standard deviation of 0.97 to 1 meV, which is four spacings of the lower half of the modes. The modes have Bose–Einstein statistics, and the structure is frozen at every temperature. Anharmonicity, the long free paths of sound waves, any electrons' heat and a film's interfaces are left out.", "known_error": "It usually reads low, and it failed its check on films. For about 55 bulk oxide glasses at room temperature, it gave a median 0.8 of the measured value, and 0.65 to 1.1 for eight in ten. About a quarter of those were measured as diffusivities, which we multiplied by our own heat capacities. For 19 oxide and nitride films the median was 0.8 too, but that range was 0.5 to 1.6, and it predicted the changes between one laboratory's films no better than assuming none. In–Zn and In–Ga–Zn oxides read 0.45 to 0.75, and no oxide of Hf or Zr could be checked. Other temperatures are nearly unchecked, and the cold values can be much lower still, as Si₃N₄'s was at 100 K.", "numerical_tests": "In tests on three to fourteen oxide cells each, other k-points, a higher cutoff or HSE06 moved the value at 300 K by under 2%. Twice the atoms moved Al₂O₃'s by 2%, and SiO₂'s by −1 ± 8%. VASP's force constants, with our own sum, agreed within 3% in two cells.", "at_300_k_w_per_m_k": 0.782, "its_standard_error_over_the_cells": 0.009, "by_cell_at_300_k_w_per_m_k": {"1": 0.816, "2": 0.777, "3": 0.775, "4": 0.782, "5": 0.762}, "thermal_diffusivity_at_300_k_mm2_per_s": 0.301, "by_temperature_w_per_m_k": {"100 K": 0.444, "150 K": 0.581, "200 K": 0.674, "250 K": 0.738, "300 K": 0.782, "400 K": 0.836, "500 K": 0.866, "600 K": 0.883}}, "minimum_thermal_conductivity": {"method": "Cahill and Pohl's formula, for comparison, with the speeds of sound from Voigt's averages of VASP's r²SCAN+rVV10 elastic constants. For those a learned potential proposed how the ions follow a strain.", "known_error": "For about 75 oxides and nitrides, the value at 300 K was a median 1.0 times the measured one, and 0.7 to 1.6 for eight in ten. Such cells' Young's moduli average about a fifth under the measured ones, so the speeds are probably a tenth low.", "longitudinal_and_transverse_speeds_km_per_s": [5.05, 2.55], "at_300_k_w_per_m_k": 0.94, "at_high_temperature_w_per_m_k": 1.1}, "thermodynamics": {"method": "Our harmonic sums over the same r²SCAN+rVV10 modes of our DFT code, at constant volume.", "known_error": "They weren't checked against measurements. They leave out anharmonicity, expansion, the glass transition and the configurational entropy.", "heat_capacity_j_per_g_k": {"100 K": 0.192, "150 K": 0.278, "200 K": 0.344, "250 K": 0.392, "300 K": 0.427, "400 K": 0.47, "500 K": 0.495, "600 K": 0.509}, "vibrational_entropy_at_300_k_j_per_k_and_mole_of_atoms": 21.6, "zero_point_energy_mev_per_atom": 63.2}, "vibrations": {"method": "Our sums over the same harmonic r²SCAN+rVV10 modes and Allen–Feldman diffusivities of our DFT code, with the cells pooled. A participation ratio is 1 where all atoms share a mode's energy equally.", "known_error": "They weren't checked against measurements. In four cells of various glasses, VASP's wavenumbers agreed within about 5 cm⁻¹ (root mean square). So small a cell describes the lowest band poorly, and overstates a localised mode's participation ratio.", "columns": ["per cent of the modes", "their mean diffusivity in mm²/s", "per cent of the conductivity at 300 K", "their mean participation ratio at Γ", "per cent of the infrared intensity at Γ, by the Born charges of every cell"], "by_wavenumber_per_cm": {"0 to 50": [1.8, 0.817, 6.3, 0.17, 0.3], "50 to 100": [9.1, 0.453, 17.3, 0.28, 1.2], "100 to 150": [12.2, 0.389, 19.6, 0.33, 2.5], "150 to 200": [9.9, 0.358, 14.3, 0.39, 4.0], "200 to 250": [8.9, 0.285, 9.8, 0.39, 5.8], "250 to 300": [7.8, 0.206, 5.9, 0.37, 6.5], "300 to 350": [6.6, 0.201, 4.6, 0.32, 9.4], "350 to 400": [5.8, 0.205, 3.9, 0.26, 12.1], "400 to 450": [5.7, 0.229, 4.0, 0.24, 16.6], "450 to 500": [5.6, 0.248, 3.9, 0.24, 13.1], "500 to 550": [6.4, 0.233, 3.8, 0.24, 8.7], "550 to 600": [5.9, 0.208, 2.9, 0.22, 7.1], "600 to 650": [5.3, 0.182, 2.0, 0.17, 5.9], "650 to 700": [4.5, 0.137, 1.2, 0.13, 3.6], "700 to 750": [3.2, 0.076, 0.4, 0.08, 2.4], "750 to 800": [1.0, 0.024, 0.0, 0.03, 0.6], "800 to 850": [0.3, 0.006, 0.0, 0.02, 0.4]}}, "dielectric_response": {"method": "Perturbation theory in r²SCAN+rVV10 by our DFT code, on a shifted 2×2×2 mesh, with the ions' part from the harmonic modes at Γ. One soft mode can dominate that part in a cell, so these are medians over every cell.", "known_error": "These weren't themselves checked against measurements. In 356 oxide cells both constants were a median 2% above those of a method in VASP, whose static constant erred by about 25% against measured oxides. That one was 1.6 to 1.8 times too high for five of nine films with much La or Zr, and only 0.4 to 0.6 of the four highest measured constants, those of Nb₂O₅, SrTa₂O₆, LaLuO₃ and a bismuth borate.", "electronic_dielectric_constant": 4.18, "static_dielectric_constant": 14.9, "mean_born_charges_e": {"Ga": 2.93, "In": 3.24, "O": -2.08, "Zn": 2.14}}, "notes_on_the_results": {"remarks": ["One melt gave no relaxation. The relaxation stalled."]}, "run_times": ["r²SCAN+rVV10 relaxation, perturbation theory with a field and Allen–Feldman sums in our DFT code, 5 runs (97 to 102 atoms): 508 to 762 s each on 16 vCPUs (AMD EPYC)."]}